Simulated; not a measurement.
{"series": "Wurtzites, in a cell of 48 formula units, as a film at +3% strain", "what_changes": "the host", "about": "These values are gathered from the members' own records, and the series may have further members that aren't given here. A pair of members is compared in the methods that have both. The methods disagree on it if two put it in opposite orders, each by more than any stated margin, and it's otherwise too close to tell if one is within that margin. Signs are counted likewise. A percentage is null where the mean size is within the margin. Agreement between methods doesn't show that they're right.", "quantities": [{"quantity": "the wurtzite phase's gap, in eV", "methods_and_checks": ["DFT, from structures that the learned potential PET-MAD proposed. Each semilocal functional has its own relaxations, and any other method is a single point on those of r²SCAN+rVV10. A film is a bulk cell, strained from its own composition's stress-free wurtzite phase. The gap counts a defect's level. The nearest checks against measurements follow. The HSE06 gap, against AlScN, AlBN, AlYN and ZnMgO films: 12% off on 13 values (mark 10%); the changes are 39% off; 7 of 8 go the right way. This missed our marks."], "members": [{"member": "AlN", "r²SCAN+rVV10": 4.26, "r²SCAN": 4.27, "PBEsol": 3.51, "LDA": 3.8, "HSE06": 4.99, "G₀W₀@r²SCAN": 5.73}, {"member": "GaN", "r²SCAN+rVV10": 1.98, "r²SCAN": 1.97, "PBEsol": 1.52, "LDA": 1.76, "HSE06": 2.85, "G₀W₀@r²SCAN": 3.12}, {"member": "ZnO", "r²SCAN+rVV10": 1.23, "r²SCAN": 1.28, "PBEsol": 0.74, "LDA": 0.83, "HSE06": 2.57, "G₀W₀@r²SCAN": 3.07}], "agreement": {"margin": 0.03, "all methods": {"on_each_member's_sign": {"agree": 3, "disagree": 0}, "on_each_pair's_order": {"agree": 3, "disagree": 0}}, "r²SCAN against r²SCAN+rVV10": {"on_each_member's_sign": {"agree": 3, "disagree": 0}, "on_each_pair's_order": {"agree": 3, "disagree": 0}, "mean_difference": 0.0167, "mean_absolute_difference_as_percent_of_the_mean_size": 0.9, "mean_absolute_difference_in_changes_between_members_as_percent_of_their_mean_size": 2.0}, "PBEsol against r²SCAN+rVV10": {"on_each_member's_sign": {"agree": 3, "disagree": 0}, "on_each_pair's_order": {"agree": 3, "disagree": 0}, "mean_difference": -0.567, "mean_absolute_difference_as_percent_of_the_mean_size": 22.8, "mean_absolute_difference_in_changes_between_members_as_percent_of_their_mean_size": 9.6}, "LDA against r²SCAN+rVV10": {"on_each_member's_sign": {"agree": 3, "disagree": 0}, "on_each_pair's_order": {"agree": 3, "disagree": 0}, "mean_difference": -0.36, "mean_absolute_difference_as_percent_of_the_mean_size": 14.5, "mean_absolute_difference_in_changes_between_members_as_percent_of_their_mean_size": 7.9}, "HSE06 against r²SCAN+rVV10": {"on_each_member's_sign": {"agree": 3, "disagree": 0}, "on_each_pair's_order": {"agree": 3, "disagree": 0}, "mean_difference": 0.98, "mean_absolute_difference_as_percent_of_the_mean_size": 39.4, "mean_absolute_difference_in_changes_between_members_as_percent_of_their_mean_size": 20.1}, "G₀W₀@r²SCAN against r²SCAN+rVV10": {"on_each_member's_sign": {"agree": 3, "disagree": 0}, "on_each_pair's_order": {"agree": 3, "disagree": 0}, "mean_difference": 1.48, "mean_absolute_difference_as_percent_of_the_mean_size": 59.6, "mean_absolute_difference_in_changes_between_members_as_percent_of_their_mean_size": 23.1}}}, {"quantity": "the barrier to uniform reversal by the layered hexagonal structure, in meV per formula unit", "methods_and_checks": ["DFT, from structures that the learned potential PET-MAD proposed. Each semilocal functional has its own relaxations, and any other method is a single point on those of r²SCAN+rVV10. A film is a bulk cell, strained from its own composition's stress-free wurtzite phase. A barrier is its top over the starting state, so it leaves out the larger climb from any lower structure on the way. Barriers have no measured values. The nearest checks against measurements follow, for r²SCAN+rVV10. The steepest slope of a uniform reversal's energy against its polarisation, in stress-free cells, against alloy films' coercive fields: 4.0 times as large on 9 values (mark 50%). This missed our marks. In clamped AlScN it's 6 times. Films switch by nuclei and moving walls. That slope's relative changes, against those of coercive fields: the changes are 39% off; 12 of 14 go the right way. This met our marks."], "members": [{"member": "AlN", "r²SCAN+rVV10": 212.6, "r²SCAN": 221.2, "PBEsol": 183.5, "LDA": 182.8, "HSE06": 211.9, "RPA@r²SCAN": 219.0}, {"member": "GaN", "r²SCAN+rVV10": 440.9, "r²SCAN": 444.0, "PBEsol": 421.0, "LDA": 438.9, "HSE06": 448.9, "RPA@r²SCAN": 447.3}, {"member": "ZnO", "r²SCAN+rVV10": 108.8, "r²SCAN": 114.9, "PBEsol": 117.4, "LDA": 123.9, "HSE06": 149.5, "RPA@r²SCAN": 128.4}], "agreement": {"margin": 2.0, "all methods": {"on_each_member's_sign": {"agree": 3, "disagree": 0}, "on_each_pair's_order": {"agree": 3, "disagree": 0}}, "r²SCAN against r²SCAN+rVV10": {"on_each_member's_sign": {"agree": 3, "disagree": 0}, "on_each_pair's_order": {"agree": 3, "disagree": 0}, "mean_difference": 5.93, "mean_absolute_difference_as_percent_of_the_mean_size": 2.3, "mean_absolute_difference_in_changes_between_members_as_percent_of_their_mean_size": 1.7}, "PBEsol against r²SCAN+rVV10": {"on_each_member's_sign": {"agree": 3, "disagree": 0}, "on_each_pair's_order": {"agree": 3, "disagree": 0}, "mean_difference": -13.5, "mean_absolute_difference_as_percent_of_the_mean_size": 7.6, "mean_absolute_difference_in_changes_between_members_as_percent_of_their_mean_size": 11.4}, "LDA against r²SCAN+rVV10": {"on_each_member's_sign": {"agree": 3, "disagree": 0}, "on_each_pair's_order": {"agree": 3, "disagree": 0}, "mean_difference": -5.57, "mean_absolute_difference_as_percent_of_the_mean_size": 6.2, "mean_absolute_difference_in_changes_between_members_as_percent_of_their_mean_size": 13.5}, "HSE06 against r²SCAN+rVV10": {"on_each_member's_sign": {"agree": 3, "disagree": 0}, "on_each_pair's_order": {"agree": 3, "disagree": 0}, "mean_difference": 16.0, "mean_absolute_difference_as_percent_of_the_mean_size": 6.5, "mean_absolute_difference_in_changes_between_members_as_percent_of_their_mean_size": 12.5}, "RPA@r²SCAN against r²SCAN+rVV10": {"on_each_member's_sign": {"agree": 3, "disagree": 0}, "on_each_pair's_order": {"agree": 3, "disagree": 0}, "mean_difference": 10.8, "mean_absolute_difference_as_percent_of_the_mean_size": 4.3, "mean_absolute_difference_in_changes_between_members_as_percent_of_their_mean_size": 4.0}}}, {"quantity": "the barrier on the lowest free path found, in meV per formula unit", "methods_and_checks": ["DFT, from structures that the learned potential PET-MAD proposed. Each semilocal functional has its own relaxations, and any other method is a single point on those of r²SCAN+rVV10. A film is a bulk cell, strained from its own composition's stress-free wurtzite phase. A barrier is its top over the starting state, so it leaves out the larger climb from any lower structure on the way. On a free path the rows of atoms needn't reverse in step, so its barrier depends on the cell's size. The main method is r²SCAN+rVV10. The other methods have only the saddle that is highest in the main one. Barriers have no measured values. The nearest checks against measurements follow, for r²SCAN+rVV10. The steepest slope of a uniform reversal's energy against its polarisation, in stress-free cells, against alloy films' coercive fields: 4.0 times as large on 9 values (mark 50%). This missed our marks. In clamped AlScN it's 6 times. Films switch by nuclei and moving walls. That slope's relative changes, against those of coercive fields: the changes are 39% off; 12 of 14 go the right way. This met our marks."], "members": [{"member": "AlN", "r²SCAN+rVV10": 81.3, "r²SCAN": 78.8, "PBEsol": 78.1, "LDA": 80.9, "HSE06": 79.1}, {"member": "GaN", "r²SCAN+rVV10": 108.0, "r²SCAN": 103.0, "PBEsol": 101.2, "LDA": 107.8, "HSE06": 101.6}, {"member": "ZnO", "r²SCAN+rVV10": 51.7, "r²SCAN": 48.4, "PBEsol": 47.1, "LDA": 52.6, "HSE06": 49.0}], "agreement": {"margin": 2.0, "all methods": {"on_each_member's_sign": {"agree": 3, "disagree": 0}, "on_each_pair's_order": {"agree": 3, "disagree": 0}}, "r²SCAN against r²SCAN+rVV10": {"on_each_member's_sign": {"agree": 3, "disagree": 0}, "on_each_pair's_order": {"agree": 3, "disagree": 0}, "mean_difference": -3.6, "mean_absolute_difference_as_percent_of_the_mean_size": 4.5, "mean_absolute_difference_in_changes_between_members_as_percent_of_their_mean_size": 4.4}, "PBEsol against r²SCAN+rVV10": {"on_each_member's_sign": {"agree": 3, "disagree": 0}, "on_each_pair's_order": {"agree": 3, "disagree": 0}, "mean_difference": -4.87, "mean_absolute_difference_as_percent_of_the_mean_size": 6.1, "mean_absolute_difference_in_changes_between_members_as_percent_of_their_mean_size": 6.4}, "LDA against r²SCAN+rVV10": {"on_each_member's_sign": {"agree": 3, "disagree": 0}, "on_each_pair's_order": {"agree": 3, "disagree": 0}, "mean_difference": 0.1, "mean_absolute_difference_as_percent_of_the_mean_size": 0.6, "mean_absolute_difference_in_changes_between_members_as_percent_of_their_mean_size": 2.3}, "HSE06 against r²SCAN+rVV10": {"on_each_member's_sign": {"agree": 3, "disagree": 0}, "on_each_pair's_order": {"agree": 3, "disagree": 0}, "mean_difference": -3.77, "mean_absolute_difference_as_percent_of_the_mean_size": 4.7, "mean_absolute_difference_in_changes_between_members_as_percent_of_their_mean_size": 7.5}}}, {"quantity": "the polarisation that reverses by the layered hexagonal structure, in μC/cm²", "methods_and_checks": ["DFT, from structures that the learned potential PET-MAD proposed. Each semilocal functional has its own relaxations, and any other method is a single point on those of r²SCAN+rVV10. A film is a bulk cell, strained from its own composition's stress-free wurtzite phase. The nearest checks against measurements follow, for r²SCAN+rVV10. The polarisation, against the remanent one of AlScN, AlBN, AlYN, AlGdN, GaScN and ZnMgO films: 7% off on 15 values (mark 10%); the changes are 37% off; 6 of 6 go the right way. This met our marks."], "members": [{"member": "AlN", "r²SCAN+rVV10": 121.0, "r²SCAN": 120.8, "PBEsol": 119.1, "LDA": 120.9}, {"member": "GaN", "r²SCAN+rVV10": 123.4, "r²SCAN": 122.9, "PBEsol": 123.0, "LDA": 125.5}, {"member": "ZnO", "r²SCAN+rVV10": 72.1, "r²SCAN": 71.7, "PBEsol": 73.2, "LDA": 75.0}], "agreement": {"margin": 0.3, "all methods": {"on_each_member's_sign": {"agree": 3, "disagree": 0}, "on_each_pair's_order": {"agree": 3, "disagree": 0}}, "r²SCAN against r²SCAN+rVV10": {"on_each_member's_sign": {"agree": 3, "disagree": 0}, "on_each_pair's_order": {"agree": 3, "disagree": 0}, "mean_difference": -0.367, "mean_absolute_difference_as_percent_of_the_mean_size": 0.3, "mean_absolute_difference_in_changes_between_members_as_percent_of_their_mean_size": 0.6}, "PBEsol against r²SCAN+rVV10": {"on_each_member's_sign": {"agree": 3, "disagree": 0}, "on_each_pair's_order": {"agree": 3, "disagree": 0}, "mean_difference": -0.4, "mean_absolute_difference_as_percent_of_the_mean_size": 1.1, "mean_absolute_difference_in_changes_between_members_as_percent_of_their_mean_size": 5.8}, "LDA against r²SCAN+rVV10": {"on_each_member's_sign": {"agree": 3, "disagree": 0}, "on_each_pair's_order": {"agree": 3, "disagree": 0}, "mean_difference": 1.63, "mean_absolute_difference_as_percent_of_the_mean_size": 1.6, "mean_absolute_difference_in_changes_between_members_as_percent_of_their_mean_size": 5.8}}}]}